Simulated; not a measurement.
{"formula": "Ag4TiS4", "space_group": "I-42m", "property": "spin–orbit splittings at the band edges", "method": {"name": "r²SCAN with spin–orbit coupling", "program": "dft", "known_error": "In our tests on 11 semiconductors with no atom heavier than tellurium, r²SCAN's split-off energies were typically 5% under the measured ones (in Carrier and Wei, arXiv:cond-mat/0403409), while its gaps are usually too narrow, and its spin splittings have had only one test against measurement (Sakano et al., arXiv:1205.3005)."}, "notes": ["The bands, and so the gap, were made self-consistent with spin–orbit coupling, with no atom moved.", "Coordinates of k are in the reciprocal axes of the conventional cell.", "The remaining notes are on the crystal's structure and ground state.", "r²SCAN puts Cu's and Ag's filled d levels too high, so such a compound's gap is typically 0.6 to 1.1 eV too narrow, and can close."], "structure": {"cell": {"a": 6.045, "c": 10.713}, "sites": [["Ag", "4c", 0, 0.5, 0], ["Ag", "4e", 0, 0, 0.2984], ["Ti", "2a", 0, 0, 0], ["S", "8i", 0.2179, 0.2179, 0.1268]], "relaxed_in": "r²SCAN", "starting_structure": "a calculated one, made by putting other elements into a structure from the Materials Project or the Crystallography Open Database and relaxing it with the learned potential PET-OMat"}, "values": {"r²SCAN_gap_without_the_coupling_eV": 1.42, "r²SCAN_gap_with_the_coupling_eV": 1.41, "valence_top_at": "near k = (0.49, 0.49, 0.52)", "conduction_bottom_at": "zone-boundary point k = (0, 0, 1)", "valence_spin_splitting_meV": 4, "conduction_spin_splitting_meV": 0, "conduction_spin_splitting_coefficient_α_eV_Å": "under 0.05"}, "ground_state": {"method": "r²SCAN", "program": "dft", "energy_above_hull_meV_per_atom": 7, "magnetic_order": "none"}, "notes_on_the_results": {"notes": ["Without the coupling, neither edge is a threefold level that lies clear of the other bands, so no split-off energy is given.", "Spins at the valence edge: the band's two branches lie 4.4 meV apart. The edge is a valley away from the k-points at which time reversal makes them meet, so it has no linear coefficient. Of such points the band comes nearest to the edge at the zone-boundary point k = (0.5, 0.5, 0), 2.2 meV lower, near which its branches part by 2αk, with α of 0.14 eV Å along [1 −1 0] and next to nothing across it.", "Spins at the conduction edge: the band's two branches lie within 1 meV of each other. Near the zone-boundary point k = (0, 0, 1) they have no splitting that is linear in k, or one with a coefficient under 0.05 eV Å. The fit gives about 0.032, which is too small to be resolved here."]}, "run_times": {"this_property": ["r²SCAN+SOC single point with band energies (9 atoms, 75 k-points, with a search for the band edges over many further k-points): 24 s on 16 vCPUs (AMD EPYC)."]}}